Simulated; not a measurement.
{"guest": "Ga", "face": "TaSi₂(10-12)", "about": "Ga in place of Ta, from the face inwards. That bears on whether it gathers at the face of a growing film of TaSi2, or is buried in it. The face was cut from the crystal with a = 4.80, c = 6.59 Å, with Si outermost.", "method": "Plane-wave PAW DFT in VASP 6.6.1, with its usual datasets at 450 eV. rev-vdW-DF2 made the structures, from the proposals of the learned potential PET-MAD. RPBE, BEEF-vdW and r²SCAN+rVV10 are single points on those, with all lengths scaled to each one's own lattice. The face is an ideal one, in a small cell with no other defect, and energies are electronic unless they say otherwise. The slab is Ta24Si52, 10.2 Å thick with its lowest 24 atoms held, in a cell of 1.02 nm² by 23.9 Å. Its k-mesh is 2×2 shifted for structures and 4×3 shifted for energies, which are extrapolated from a Gaussian smearing of 0.2 eV, and have a dipole correction. The slab's runs have no spin, and each state was tested for a magnet from one start in rev-vdW-DF2. As the clean slab relaxed, an atom moved by 0.37 Å from the ideal cut. Against rev-vdW-DF2's, lengths are +0.6% in RPBE, +0.0% in BEEF-vdW, -0.5% in r²SCAN+rVV10. The guest is counted from GaH3 less 3/2 H2, in the gas, and the atom that it replaces from solid Ta, which needn't be in equilibrium with this compound.", "search": "One Ta atom was replaced in each of 4 of its planes. At each site, PET-MAD relaxed 32 starts up to 1.5 Å off the site, and DFT the lowest one or two that stayed within 2.4 Å of it and left the other atoms on theirs. Any structure in which whole planes of the film had slid was set aside, even if lower, since these values are for the unfaulted film. The guest may be lower between the atoms, on top of the face, or where a neighbour has filled the site, none of which is sought here, and nor is any barrier.", "known_errors": ["Our check against measurements, mostly quoted ones, had only lone atoms in pure metals, with no halogen and only two on a lattice site. It added the interstitials' zero-point energies. For the deepest H's energy against the enthalpy of solution in the bulk, in 14 cases (H), rev-vdW-DF2 was off by a mean 0.11 eV (24% of their mean size), and by 21% in the changes between them, which met our mark. The first figure is 42% in RPBE, 52% in BEEF-vdW and 23% in r²SCAN+rVV10. For the face's state against the deepest, beside the enthalpy of segregation, in 15 cases (C, S, Si and H), rev-vdW-DF2 was off by a mean 0.29 eV (23% of their mean size), and by 56% in the changes between them, which missed our mark. The first figure is 25% in RPBE, 25% in BEEF-vdW and 30% in r²SCAN+rVV10. Those on a lattice site were off by 0.70 eV (50%) and 0.75 eV (79%), against measurements that we had marked beforehand as weak.", "In random samples, the differences between a case's states and tops moved by a mean 0.01 eV (1% of their mean size) and at most 0.10 eV, in 174 cases, with two more k-points each way in rev-vdW-DF2. Lone atoms' formation energies then moved by a mean 0.01 eV (1% of their mean size) and at most 0.14 eV, in 171 cases. The Bader charges' grid wasn't tested.", "Our DFT code, a second code with its own datasets, differed on the energies between states and tops by a mean 0.02 eV (1% of their mean size) and at most 0.14 eV, in 122 cases, and in r²SCAN+rVV10 by a mean 0.02 eV (1% of their mean size) and at most 0.15 eV, in 122 cases. It didn't repeat the formation energies.", "On lattice sites, a larger slab moved those differences in rev-vdW-DF2 by a mean 0.11 eV (13% of their mean size) and at most 0.53 eV, in 18 cases, and the formation energies by a mean 0.09 eV (5% of their mean size) and at most 0.59 eV, in 20 cases.", "Between the atoms, a larger slab moved those differences in rev-vdW-DF2 by a mean 0.08 eV (4% of their mean size) and at most 0.37 eV, in 9 cases, and the formation energies by a mean 0.05 eV (4% of their mean size) and at most 0.20 eV, in 9 cases.", "With three times the starts, on the same potential, 1 of 119 states and 1 of 15 tops were new or over 0.05 eV lower."], "sites": [{"site_under_the_outermost_atoms_Å": 0.8, "the_guest_lies": "beside or over the vacancy, rather than in it", "formation_energy_eV": {"rev-vdW-DF2": 0.19, "RPBE": 0.56, "BEEF-vdW": 0.34, "r²SCAN+rVV10": 0.43, "range": "0.37 eV, 97% of their mean size", "signs": "agree"}, "energy_over_that_at_4.2_Å_eV": {"rev-vdW-DF2": -2.2, "RPBE": -2.14, "BEEF-vdW": -2.33, "r²SCAN+rVV10": -2.28, "range": "0.19 eV, 8% of their mean size", "signs": "agree"}, "in_rev-vdW-DF2": {"move_off_the_site_Å": 0.84, "height_over_the_clean_face's_outermost_atoms_Å": -0.24, "nearest_neighbours_Å": {"Si": [2.74, 2.76, 2.82, 2.85, 2.94], "Ta": [2.86]}, "bader_charge_e": 0.24, "largest_move_of_a_film_atom_Å": 1.08, "it_and_its_neighbours_Å": "Ga 0.00 0.00 -0.24; Si -0.67 -0.38 -2.87; Si -1.97 1.54 -1.39; Si 1.64 -1.44 -2.02; Si 2.80 -0.49 -0.04; Ta -0.72 -2.58 -1.23; Si -2.58 -1.33 0.21"}}, {"site_under_the_outermost_atoms_Å": 1.2, "the_guest_lies": "beside or over the vacancy, rather than in it", "formation_energy_eV": {"rev-vdW-DF2": 0.13, "RPBE": 0.55, "BEEF-vdW": 0.36, "r²SCAN+rVV10": 0.49, "range": "0.42 eV, 110% of their mean size", "signs": "agree"}, "energy_over_that_at_4.2_Å_eV": {"rev-vdW-DF2": -2.26, "RPBE": -2.14, "BEEF-vdW": -2.32, "r²SCAN+rVV10": -2.22, "range": "0.18 eV, 8% of their mean size", "signs": "agree"}, "in_rev-vdW-DF2": {"move_off_the_site_Å": 0.88, "height_over_the_clean_face's_outermost_atoms_Å": -0.44, "nearest_neighbours_Å": {"Si": [2.71, 2.91, 2.92, 2.98, 3.02, 3.05, 3.22], "Ta": [3.07]}, "bader_charge_e": 0.23, "largest_move_of_a_film_atom_Å": 0.81, "it_and_its_neighbours_Å": "Ga 0.00 0.00 -0.44; Si -2.60 -0.76 -0.31; Si -1.45 -1.58 -2.40; Si 2.16 1.29 -1.93; Si 0.85 -0.55 -3.24; Si -1.46 2.59 0.11; Si 2.77 -1.25 -0.15; Ta 0.92 -2.71 -1.54; Si -2.59 1.23 -1.91"}}, {"site_under_the_outermost_atoms_Å": 3.3, "the_guest_lies": "in the site", "formation_energy_eV": {"rev-vdW-DF2": 1.9, "RPBE": 2.23, "BEEF-vdW": 2.18, "r²SCAN+rVV10": 2.17, "range": "0.33 eV, 16% of their mean size", "signs": "agree"}, "energy_over_that_at_4.2_Å_eV": {"rev-vdW-DF2": -0.49, "RPBE": -0.47, "BEEF-vdW": -0.5, "r²SCAN+rVV10": -0.54, "range": "0.07 eV, 14% of their mean size", "signs": "agree"}, "in_rev-vdW-DF2": {"move_off_the_site_Å": 0.45, "height_over_the_clean_face's_outermost_atoms_Å": -3.22, "nearest_neighbours_Å": {"Si": [2.53, 2.53, 2.63, 2.64, 2.68, 2.79, 2.82, 2.95, 3.04], "Ta": [2.89, 3.04]}, "bader_charge_e": 0.19, "largest_move_of_a_film_atom_Å": 0.25, "it_and_its_neighbours_Å": "Ga 0.00 0.00 -3.22; Si -0.78 -0.61 -5.55; Si 0.47 0.52 -0.79; Si -2.03 1.39 -4.15; Si -2.27 -1.00 -2.33; Si 1.58 -1.68 -4.59; Si 0.39 -1.97 -1.29; Si 0.42 2.62 -2.28; Ta -0.79 -2.73 -3.73; Si 0.38 2.33 -4.98; Ta -2.02 1.54 -1.56; Si 2.79 -0.88 -2.40"}}, {"site_under_the_outermost_atoms_Å": 4.2, "the_guest_lies": "in the site", "formation_energy_eV": {"rev-vdW-DF2": 2.39, "RPBE": 2.7, "BEEF-vdW": 2.68, "r²SCAN+rVV10": 2.7, "range": "0.31 eV, 12% of their mean size", "signs": "agree"}, "in_rev-vdW-DF2": {"move_off_the_site_Å": 0.52, "height_over_the_clean_face's_outermost_atoms_Å": -3.92, "nearest_neighbours_Å": {"Si": [2.55, 2.58, 2.63, 2.7, 2.74, 2.75, 2.84, 2.91, 3.1], "Ta": [2.81, 3.03]}, "bader_charge_e": 0.2, "largest_move_of_a_film_atom_Å": 0.3, "it_and_its_neighbours_Å": "Ga 0.00 0.00 -3.92; Si -0.44 -2.23 -5.05; Si 2.30 -0.92 -3.19; Si 0.78 2.28 -2.88; Si 2.02 1.38 -5.04; Si -1.53 1.15 -1.96; Si -0.33 -2.03 -2.09; Ta 0.85 0.08 -1.24; Si -0.39 -0.06 -6.73; Si -2.73 -0.81 -3.31; Ta 2.02 -1.13 -5.87; Si -0.35 2.40 -5.86"}}], "run_times": ["rev-vdW-DF2 single points on a crystal at several volumes in VASP, 2 runs (1 to 9 atoms): 398 to 716 s each on 16 vCPUs (AMD EPYC).", "RPBE single points on a crystal at several volumes in VASP, 2 runs (1 to 9 atoms): 25 to 119 s each on 16 vCPUs (AMD EPYC).", "BEEF-vdW single points on a crystal at several volumes in VASP, 2 runs (1 to 9 atoms): 386 to 758 s each on 16 vCPUs (AMD EPYC).", "r²SCAN+rVV10 single points on a crystal at several volumes in VASP, 2 runs (1 to 9 atoms): 97 to 454 s each on 16 vCPUs (AMD EPYC).", "a search with the learned potential PET-MAD, 5 runs (76 atoms): 63 to 164 s each on 16 vCPUs (AMD EPYC).", "rev-vdW-DF2 relaxation of a slab in VASP, with the learned potential PET-MAD choosing the steps, 9 runs (76 atoms): 440 to 992 s each on 16 vCPUs (AMD EPYC, Intel Xeon).", "rev-vdW-DF2 single point on a slab in VASP, with Bader's charges by critic2, 7 runs (76 atoms): 527 to 979 s each on 16 vCPUs (AMD EPYC, Intel Xeon).", "RPBE, BEEF-vdW and r²SCAN+rVV10 single points on a slab in VASP, 5 runs (76 atoms): 1,806 to 2,891 s each on 16 vCPUs (AMD EPYC, Intel Xeon).", "rev-vdW-DF2 test for spin in VASP, 5 runs (76 atoms): 751 to 1,852 s each on 16 vCPUs (AMD EPYC, Intel Xeon).", "rev-vdW-DF2 relaxation of a molecule, and its single points in four functionals, in VASP, 2 runs (2 to 4 atoms): 132 to 321 s each on 16 vCPUs (AMD EPYC)."]}